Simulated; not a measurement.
{"formula": "ZnGa2O4", "space_group": "Fd-3m", "property": "the elastic constants, and the bulk, shear and Young's moduli", "method": {"name": "small strains, starting from the crystal as relaxed in r²SCAN", "program": "VASP 6.6.1", "run_in": "r²SCAN", "as_run": ["VASP strained the relaxed crystal, in r²SCAN."], "in_general": "The cell is strained slightly along each independent direction, its atoms are relaxed, and the elastic constants are read from the stresses, in the ground state's own method and magnetic order. The moduli are Hill's means for a dense polycrystal at 0 K. They say how a perfect crystal gives at first, and nothing of when it yields or breaks. Our DFT code, VASP or ABINIT gives the forces and stresses, and our own scripts fit the constants to them. Outside our DFT code they also relax the atoms, and they correct VASP's stress for its cutoff."}, "notes": ["VASP strained the relaxed crystal, in r²SCAN."], "structure": {"origin_choice": 2, "cell": {"a": 8.343}, "sites": [["Zn", "8a", 0.125, 0.125, 0.125], ["Ga", "16d", 0.5, 0.5, 0.5], ["O", "32e", 0.2615, 0.2615, 0.2615]], "relaxed_in": "r²SCAN", "starting_structure": "a calculated one from the Materials Project"}, "values": {"bulk_modulus_in_GPa": 196, "shear_modulus_in_GPa": 86, "Young's_modulus_in_GPa": 226}, "notes_on_the_results": {"notes": ["Elastic constants in GPa (atoms relaxed under strains of about 1%): C₁₁ = 269, C₁₂ = 160, C₄₄ = 117.", "A polycrystal, by Hill's mean: bulk modulus 196 GPa, shear modulus 86.3 GPa, Young's modulus 226 GPa, Poisson's ratio 0.31."]}, "run_times": {"this_calculation": ["The learned potential PET-OMat, finite-difference Hessian to precondition DFT's relaxation, 2 runs (14 atoms): 8 s each on 4 vCPUs (Intel Xeon).", "VASP, r²SCAN relaxation in a fixed cell for the elastic constants, 2 runs (14 atoms, 5×5×5 k-mesh, 3 steps): 7.5 to 7.6 min each on 16 vCPUs.", "Together these used 4.1 vCPU-hours."]}}